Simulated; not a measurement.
{"formula": "MgHgCd2Se4", "space_group": "I-42m", "property": "infrared spectrum", "method": {"name": "r²SCAN+rVV10, from the harmonic vibrations at Γ and the Born charges, with the response to a field in r²SCAN", "program": "dft", "known_error": "In our tests of r²SCAN on 200 measured infrared and Raman lines of 41 crystals, half of the frequencies were within 1.6% and nine in ten within 7%, soft ones worst, but no intensity was compared with a measurement."}, "notes": ["By symmetry, the optical modes are 2A1 + 2B1, seen in Raman spectra alone; 4B2 + 6E, seen in both Raman and infrared spectra; and A2, seen in neither.", "Only a few kinds of bond are examined in naming a mode's motion, so it may also stretch others.", "The lines are at their harmonic, transverse frequencies. Stability away from Γ wasn't calculated. Intensities are areas, averaged over directions and for a mole of the formula as it's written. A relative one has the largest as 100, and is null where symmetry forbids the line. Brackets give the direction of the field that is absorbed. Only the main shares of the kinetic energy are given.", "The values leave out spin–orbit coupling.", "The remaining notes are on the crystal's structure and ground state.", "Without spin–orbit coupling, a narrow gap in r²SCAN+rVV10 of a compound of Sb, Te, Hg or Tl can be too wide as well as too narrow.", "With spin–orbit coupling a gap in r²SCAN+rVV10 is usually too narrow, so it needn't be nearer the real one than the gap without."], "structure": {"cell": {"a": 6.058, "c": 12.167}, "sites": [["Mg", "2a", 0, 0, 0], ["Hg", "2b", 0, 0, 0.5], ["Cd", "4d", 0, 0.5, 0.25], ["Se", "8i", 0.2424, 0.2424, 0.1233]], "relaxed_in": "r²SCAN+rVV10", "starting_structure": "a calculated one from the Alexandria database"}, "values": {"infrared_active_lines": 10, "strongest_line_cm-1": 278, "its_intensity_km_per_mol": 464, "total_intensity_km_per_mol": 1560, "highest_polar_longitudinal_frequency_cm-1": 302, "lines": [{"frequency_cm-1": 31, "symmetry": "E (⊥ c)", "relative_intensity": 0, "raman_active": true, "kinetic_energy": "Hg 46%, Cd 33%, Se 21%"}, {"frequency_cm-1": 42, "symmetry": "B2 (∥ c)", "relative_intensity": 3, "raman_active": true, "kinetic_energy": "Hg 57%, Se 29%"}, {"frequency_cm-1": 49, "symmetry": "B1", "relative_intensity": null, "raman_active": true, "kinetic_energy": "Cd 76%, Se 24%"}, {"frequency_cm-1": 67, "symmetry": "E (⊥ c)", "relative_intensity": 4, "raman_active": true, "kinetic_energy": "Cd 49%, Se 41%"}, {"frequency_cm-1": 130, "symmetry": "E (⊥ c)", "relative_intensity": 42, "raman_active": true, "kinetic_energy": "Se 40%, Cd 32%, Hg 24%"}, {"frequency_cm-1": 154, "symmetry": "B2 (∥ c)", "relative_intensity": 4, "raman_active": true, "kinetic_energy": "Se 42%, Cd 41%"}, {"frequency_cm-1": 160, "symmetry": "B2 (∥ c)", "relative_intensity": 61, "raman_active": true, "kinetic_energy": "Se 70%, Cd 25%", "motion": "stretches Cd–Se"}, {"frequency_cm-1": 163, "symmetry": "A1", "relative_intensity": null, "raman_active": true, "kinetic_energy": "Se 100%"}, {"frequency_cm-1": 168, "symmetry": "A2", "relative_intensity": null, "raman_active": false, "kinetic_energy": "Se 100%", "motion": "stretches Cd–Se"}, {"frequency_cm-1": 171, "symmetry": "E (⊥ c)", "relative_intensity": 51, "raman_active": true, "kinetic_energy": "Se 66%, Cd 30%", "motion": "stretches Cd–Se"}, {"frequency_cm-1": 175, "symmetry": "A1", "relative_intensity": null, "raman_active": true, "kinetic_energy": "Se 100%"}, {"frequency_cm-1": 179, "symmetry": "E (⊥ c)", "relative_intensity": 31, "raman_active": true, "kinetic_energy": "Se 72%, Cd 27%", "motion": "stretches Cd–Se"}, {"frequency_cm-1": 195, "symmetry": "B1", "relative_intensity": null, "raman_active": true, "kinetic_energy": "Se 76%, Cd 24%", "motion": "stretches Cd–Se"}, {"frequency_cm-1": 278, "symmetry": "E (⊥ c)", "relative_intensity": 100, "raman_active": true, "kinetic_energy": "Mg 81%, Se 19%", "motion": "stretches Mg–Se"}, {"frequency_cm-1": 289, "symmetry": "B2 (∥ c)", "relative_intensity": 39, "raman_active": true, "kinetic_energy": "Mg 81%, Se 19%", "motion": "stretches Mg–Se"}]}, "ground_state": {"method": "r²SCAN+rVV10", "program": "dft", "energy_above_hull_meV_per_atom": 18, "magnetic_order": "none"}, "notes_on_the_results": {"notes": ["The Born charges, as means over directions and each element's atoms, are 1.90 for Mg, 2.64 for Hg, 2.24 for Cd and −2.26 for Se."]}, "run_times": {"this_property": ["r²SCAN+rVV10 finite-difference Γ-point phonons with their ground state (8 atoms, 5×5×5 k-mesh): 66 s on 16 vCPUs (AMD EPYC).", "r²SCAN DFPT permittivity and Born charges with their ground state (8 atoms, 5×5×5 k-mesh, 8×8×8 k-mesh for the density and further k-points of its own for the field's response): 44 s on 16 vCPUs (AMD EPYC).", "Together these used 29 vCPU-minutes."]}}